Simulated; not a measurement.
{"formula": "MgGaN", "space_group": "P4/nmm", "property": "relaxed structure and formation energy", "method": {"name": "r²SCAN", "program": "dft", "known_error": "On compounds other than oxides and halides in our tests, it missed measured formation enthalpies by 0.06 eV per atom and volumes by 1.6% on average. Its competing phases and elements may have used any of our builds. Put on one zero, their energies agreed within 0.13 meV per atom in nine of ten, but about one magnetic run in fifty ended in another state."}, "notes": ["A learned potential took the relaxation's first steps, and DFT finished it. No distortion of lower symmetry was looked for, except any that an order of spins or orbitals brings, so the crystal may be unstable against one.", "The hull is built from a list of measured and predicted phases of these elements, in the same method. Most of those were relaxed by a learned potential and then loosely by DFT, which in a few left the potential's cell as it was.", "The states at the Fermi level are averaged over about 0.1 eV.", "The formation energy is relative to hcp Mg, α-Ga and N₂ molecules.", "Our list of phases has no other structure of this formula, so none was compared."], "structure": {"origin_choice": 2, "cell": {"a": 3.176, "c": 7.443}, "sites": [["Mg", "2c", 0.25, 0.25, 0.1271], ["Ga", "2c", 0.25, 0.25, 0.5909], ["N", "2c", 0.25, 0.25, 0.8401]], "relaxed_in": "r²SCAN", "before_relaxation": {"source": "a guess, made by putting other elements into another crystal's structure, and relaxing or resizing it with learned potentials", "space_group": "P4/nmm", "origin_choice": 2, "cell": {"a": 3.179, "c": 7.461}, "sites": [["Mg", "2c", 0.25, 0.25, 0.1261], ["Ga", "2c", 0.25, 0.25, 0.5913], ["N", "2c", 0.25, 0.25, 0.8398]]}}, "values": {"formation_energy_eV_per_atom": -0.587, "energy_above_hull_meV_per_atom": 70, "cohesive_energy_eV_per_atom": 3.7, "band_gap_eV": 0.0, "states_at_fermi_level_per_eV_per_atom": 0.09, "unenhanced_sommerfeld_coefficient_mJ_per_K2_per_mol_of_atoms": 0.2, "density_g_per_cm3": 4.78, "volume_Å3_per_atom": 12.51, "magnetic_order": "none", "dimensions_of_bonding": 3, "is_polar": false, "nearest_neighbours_Å": {"Ga–N": 1.85, "Mg–N": 2.14}, "neighbours": {"Mg": "5 N (1 at 2.14 and 4 at 2.26 Å) [MgN₅ square pyramid]", "Ga": "1 N at 1.85 Å and 4 Ga at 2.62 Å", "N": "1 Ga at 1.85 Å and 5 Mg (1 at 2.14 and 4 at 2.26 Å) [NGaMg₅ octahedron, angles 84 to 96°]"}, "shortest_distances_of_other_pairs_Å": {"Mg–Mg": 2.94, "Mg–Ga": 3.07}, "lowest_mixture_of_other_formulas": [{"formula": "Mg3N2", "space_group": "Ia-3", "share_of_atoms": 0.556, "formation_energy_eV_per_atom": -0.922, "structure_is_from": "the Materials Project"}, {"formula": "GaN", "space_group": "P6_3mc", "share_of_atoms": 0.222, "formation_energy_eV_per_atom": -0.653, "structure_is_from": "the Materials Project"}, {"formula": "Ga", "share_of_atoms": 0.222}], "energy_above_that_mixture_meV_per_atom": 70}, "notes_on_the_results": {"notes": ["Through its 5 N, Mg shares edges with 8 Mg, and corners with 4 Mg (Mg–N–Mg 168°). That count leaves out Ga.", "The relaxed crystal is itself among the listed phases, one built by analogy with a form of CaGaN.", "No moments survive from a start with parallel spins."]}, "run_times": {"relaxation_and_ground_state": ["The learned potential PET-MAD, first guess at the structure, which DFT may not use (6 atoms): 10 s on 4 vCPUs (Intel Xeon).", "r²SCAN single point, 4 runs (6 atoms): from 5 s (147 k-points, spin-polarised) to 9 s (1,152 k-points) on 4 vCPUs (AMD EPYC), summing to 27 s.", "r²SCAN relaxation (6 atoms, 486 k-points, 5 steps): 9 s on 4 vCPUs (AMD EPYC).", "r²SCAN single point with band energies (6 atoms, 576 k-points, bands at 270 k-points): 11 s on 4 vCPUs (AMD EPYC).", "Together these used 3.8 vCPU-minutes."]}}